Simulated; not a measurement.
{"material": "amorphous As₄₅Se₅₅", "family": "infrared chalcogenide glasses", "design": {"base": "As", "second": "Se", "second_percent": 55, "third": null, "third_percent": 0, "fourth": null, "fourth_percent": 0}, "nominal_atomic_percent": {"As": 45.0, "Se": 55.0}, "method": "A learned potential (a NEP) cooled 6 melts of about 100 atoms (starting temperature 1200 K) at 0.7 K/ps, under 0.3 GPa, and another, PET-MAD, annealed them. r²SCAN+rVV10 then relaxed each glass's atoms and volume at 0 K. The melts were cooled under a load, which was chosen to bring six trial glasses near their measured densities. So fast a quench leaves more disorder than a real glass has, and the composition may really crystallise or unmix. VASP then calculated the cells in r²SCAN+rVV10 at one k-point, without spin. A cell counts as relaxed if no force is over 0.15 eV/Å. A learned potential proposes how the ions follow a strain or a field, and directions in which it slides are pinned. That can leave one cell's modulus a fifth too high. The moduli are Voigt's averages, an upper bound. Neighbours are counted within 0.4 Å of the sum of their covalent radii but not across four-membered rings, and their means are over the atoms. The mean bond length averages each kind of bond's median. The formation energy is from the elements' crystals and molecules, whose runs had their own cutoff and k-meshes, with no correction. The electrons' responses are plain r²SCAN's. The spectrum is of independent electrons on a finer mesh, with the empty bands raised by HSE06's shift. Tauc's line is fitted where α is 100,000 to 400,000 per cm. The index is at 1550 nm, from that spectrum alone. The index leaves out the defects' absorption, below the Tauc gap or under 0.25 eV in r²SCAN. A nearly gapless cell's index can be a fifth from the others'.", "check_against_measurements": {"summary": "Against measurements on chalcogenide films and glasses, this method's mean error, and its root-mean-square error in a change, were: density 3% low and 4% (32 cases, and 1 with no value); Young's modulus 14% low and 20% (32 cases); index 7% high and 11% (18 cases); dielectric constant κ 4% high and 24% (8 cases, and 2 with no value); Tauc gap 22% low and 29% (27 cases). Over amorphous materials of all sorts, they were 1% high and 2% for 50 bond lengths, and 1% high and 13% for 53 coordination numbers. Between like materials the Tauc gap did no better than predicting no change. There were too few cases to judge dielectric constant κ. No formation energy or thermal conductivity was compared.", "properties": {"density": {"bar": "met", "least_change_taken_as_resolved": "10%"}, "Young's modulus": {"bar": "missed, with an error in a change of 20%, against a bar of 13% and 44% for predicting no change", "least_change_taken_as_resolved": "22%"}, "refractive index": {"bar": "missed, with an error in a change of 11%, against a bar of 3.5% and 22% for predicting no change", "least_change_taken_as_resolved": "13%"}, "mean bond length": {"bar": "missed, with an error in a change of 2.7% among films, against a bar of 2% and 22% for predicting no change", "least_change_taken_as_resolved": "4%"}, "mean coordination number": {"bar": "missed, with an error in a change of 13% (15% among films), against a bar of 10% and 69% for predicting no change", "least_change_taken_as_resolved": "17%"}}, "failed": {"Tauc gap, between like materials": "an error in a change of 29%, against a bar of 9% and 24% for predicting no change"}}, "remarks": ["Tauc's line is fitted to the cells' mean r²SCAN spectrum of independent electrons, raised by that much, where α is 100,000 to 400,000 cm⁻¹."], "density_g_per_cm3": {"mean": 4.424, "standard_error": 0.021, "cells": 6}, "youngs_modulus_gpa": {"mean": 15.233, "standard_error": 0.692, "cells": 6}, "refractive_index": {"mean": 2.918, "standard_error": 0.026, "cells": 4}, "static_dielectric_constant": {"mean": 11.758, "standard_error": 0.808, "cells": 4}, "tauc_gap_ev": {"mean": 1.508, "standard_error": 0.026, "cells": 4}, "mean_coordination": {"mean": 2.45, "standard_error": 0.005, "cells": 6}, "mean_bond_length_angstrom": {"mean": 2.438, "standard_error": 0.001, "cells": 6}, "formation_energy_ev_per_atom": {"mean": -0.024, "standard_error": 0.002, "cells": 6}, "reuss_lower_bound_on_youngs_modulus_gpa": 12.528, "neighbours": {"As": {"As": {"number": 0.615, "median_distance_angstrom": 2.522}, "Se": {"number": 2.396, "median_distance_angstrom": 2.428}}, "Se": {"As": {"number": 1.961, "median_distance_angstrom": 2.428}, "Se": {"number": 0.03, "median_distance_angstrom": 2.36}}}, "spectrum": {"note": "Near and below the gap it includes the defect states that so fast a quench leaves.", "photon_energy_ev": [0.5, 1.0, 1.5, 2.0, 2.5, 3.0, 3.5, 4.0, 4.5], "epsilon_2": [0.0, 0.0, 0.359, 2.102, 5.401, 8.292, 9.663, 10.064, 10.273]}, "notes_on_the_results": {"remarks": ["HSE06's highest filled and lowest empty levels at Γ, which may be a defect's, lie 1.41, 1.63, 1.49, 1.69 eV apart in the cells. It puts the six levels on each side of the gap 0.48 eV further apart, on average, than r²SCAN does.", "The cells' own indices are 2.970, 2.907, 2.946, 2.849, and those cells' mean density is 4.413 g/cm³."]}, "run_times": ["melt and quench on a learned NEP in LAMMPS, and an anneal on PET-MAD-S 1.6, 6 runs (98 to 102 atoms): 1,092 to 1,535 s each on 4 vCPUs (AMD EPYC).", "r²SCAN+rVV10 relaxation in VASP, 6 runs (98 to 102 atoms): 554 to 2,174 s each on 16 vCPUs (AMD EPYC, Intel Xeon).", "r²SCAN response to a field in VASP, 4 runs (98 to 102 atoms): 1,520 to 2,463 s each on 16 vCPUs (AMD EPYC).", "r²SCAN+rVV10 force constants in VASP, 4 runs (98 to 102 atoms): 531 to 682 s each on 16 vCPUs (AMD EPYC).", "r²SCAN+rVV10 elastic constants in VASP, 6 runs (98 to 102 atoms): 700 to 1,324 s each on 16 vCPUs (AMD EPYC, Intel Xeon).", "HSE06 levels in VASP, 4 runs (98 to 102 atoms): 207 to 293 s each on 16 vCPUs (AMD EPYC, Intel Xeon).", "r²SCAN optical spectrum in VASP, 4 runs (98 to 102 atoms): 321 to 637 s each on 16 vCPUs (AMD EPYC)."]}